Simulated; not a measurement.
{"formula": "BaSrLaBiO6", "space_group": "P-1", "property": "surface energy and band edges", "of": {"face": "(0 0 1)", "terminations": ["2 O, with LaBi at 0.44 Å beneath it as cut", "O, with BaSr at 0.16 Å, O at 0.29 Å and O at 1.86 Å beneath it as cut"]}, "method": {"name": "r²SCAN on a slab, with HSE06 for the band edges that are marked so", "program": "dft", "known_error": "In our tests on ten faces, ionisation energies were on average 0.4 eV off in HSE06 and 0.8 in r²SCAN, and up to 1.1 and 1.7 too low (MgO), and seven faces' affinities 0.3 and 0.4 eV off on average, and up to 0.9 and 1.2; the surface energy is untested."}, "notes": ["The band edges are the crystal's own, and leave out the face's states in the gap, which either side may hold.", "The cut breaks 7.9 Ba–O (2.67 to 3.12 Å), 5.3 Sr–O (2.60 to 2.88 Å), 2.6 Bi–O (2.13 Å) and 2.6 La–O (2.38 Å) bonds per nm², besides 2.6 Sr–O (3.21 Å) contacts, for the two new faces together.", "The slab's two sides differ, so its energy and stress are their means, and any pair of numbers is in the order of the terminations.", "The slab is bare and stoichiometric. A learned potential (PET-OMat) chose its cut and starting positions, from which r²SCAN relaxed it, with its middle held. A reconstruction may have been missed.", "The remaining notes are on the crystal's structure and ground state.", "The gap in r²SCAN is typically 20 to 30% too narrow, by our tests."], "caution": "The crystal's structure or ground state is in some doubt; see the notes after the results.", "structure": {"cell": {"a": 6.12, "b": 6.2, "c": 8.705, "alpha": 90.3, "beta": 90.54, "gamma": 89.92}, "sites": [["Ba", "2i", 0.0079, 0.5333, 0.75], ["Sr", "2i", 0.4875, 0.0401, 0.7519], ["La", "1a", 0, 0, 0], ["La", "1h", 0.5, 0.5, 0.5], ["Bi", "1b", 0, 0, 0.5], ["Bi", "1e", 0.5, 0.5, 0], ["O", "2i", 0.1003, 0.0134, 0.2669], ["O", "2i", 0.1987, 0.2705, 0.547], ["O", "2i", 0.2244, 0.303, 0.9627], ["O", "2i", 0.2728, 0.8033, 0.5547], ["O", "2i", 0.3138, 0.7807, 0.947], ["O", "2i", 0.4237, 0.5462, 0.234]], "relaxed_in": "r²SCAN", "starting_structure": "a calculated one from the Materials Project", "slab": {"atoms": 60, "thickness_A": 26.1, "surface_cell": {"a": 6.12, "b": 6.2, "gamma": 89.9}}}, "values": {"mean_surface_energy_J_per_m2": 0.89, "ionisation_energy_eV": [5.38, 4.41], "electron_affinity_eV": [2.78, 1.82], "ionisation_energy_hse06_eV": [5.96, 5.07], "electron_affinity_hse06_eV": [2.45, 1.56], "filled_surface_states_above_valence_top_eV": 0.39, "empty_surface_states_below_conduction_bottom_eV": 0.73, "mean_tensile_surface_stress_averaged_over_directions_N_per_m": 0.6, "outer_atoms_move_out_from_slab_middle_A": [{"O": -0.21}, {"O": -0.12}]}, "ground_state": {"method": "r²SCAN", "program": "dft", "energy_above_hull_meV_per_atom": 11, "magnetic_order": "none"}, "notes_on_the_results": {"notes": ["The values leave out spin–orbit coupling, which takes the crystal's gap from 2.59 to 2.58 eV, and can move both band edges.", "Another cut of this face gives 0.91 J/m², as the mean of its two sides.", "The remaining notes are on the crystal's structure and ground state.", "Learned potentials relaxed some other structures of this formula and put them higher, and DFT didn't calculate them, so one may still be lower."]}, "run_times": {"this_property": ["The learned potential PET-OMat, first guess at the structure, which DFT may not use (20 atoms): 9 s on 4 vCPUs (AMD EPYC).", "The learned potential PET-OMat, screening and relaxations of candidate slabs, 3 runs (at most 128 atoms): from 2.8 min (1 face) to 16 min (15 faces) on 16 vCPUs (AMD EPYC), summing to 22 min.", "r²SCAN relaxation in a fixed cell (80 atoms, 4 k-points, cell with vacuum, 9 steps): 65 s on 16 vCPUs (AMD EPYC).", "r²SCAN relaxation in a fixed cell, 2 runs (40 atoms, 9 k-points, cell with vacuum, 6 steps): 93 s to 2.4 min each on 4 vCPUs (Intel Xeon).", "r²SCAN single point, 5 runs: from 21 s (20 atoms, 48 k-points) to 90 s (80 atoms, 6 k-points, cell with vacuum) on 4 vCPUs, summing to 4.8 min.", "r²SCAN relaxation in a fixed cell, 7 runs (cell with vacuum): from 26 s (40 atoms, 6 k-points, 6 steps) to 1.8 min (120 atoms, 4 k-points, 9 steps) on 16 vCPUs (AMD EPYC), summing to 7.2 min.", "r²SCAN single point, 15 runs: from 6 s (20 atoms, 48 k-points) to 3.9 min (60 atoms, 63 k-points, cell with vacuum) on 16 vCPUs, summing to 14 min.", "r²SCAN single point, 3 runs (40 atoms, 4 k-points, cell with vacuum): 25 to 26 s each on 4 vCPUs (AMD EPYC), summing to 77 s.", "r²SCAN single point with band energies, 5 runs (cell with vacuum): from 65 s (60 atoms, 16 k-points, bands at 20 k-points) to 2.9 min (120 atoms, 6 k-points, bands at 17 k-points) on 16 vCPUs (AMD EPYC), summing to 8.8 min.", "r²SCAN single point with band energies, 2 runs (20 atoms, bands at 1 k-point): 12 s (24 k-points) and 23 s (36 k-points) on 4 vCPUs (AMD EPYC).", "HSE06 single point with band energies (20 atoms, 36 k-points, bands at 6 k-points): 39 s on 16 vCPUs (AMD EPYC).", "HSE06 single point, 5 runs (cell with vacuum): from 29 s (40 atoms, 4 k-points) to 99 s (80 atoms, 2 k-points) on 16 vCPUs, summing to 4.8 min.", "Together these used 16 vCPU-hours.", "These runs were for 5 cuts of its faces together."]}}